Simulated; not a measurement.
{"formula": "K2ThCl6", "space_group": "P2_1/c", "property": "relaxed structure and formation energy", "method": {"name": "r²SCAN+rVV10", "program": "our DFT code"}, "notes": ["A learned potential took the relaxation's first steps, and DFT finished it. No distortion of lower symmetry was looked for, except any that an order of spins or orbitals brings, so the crystal may be unstable against one.", "The values with spin–orbit coupling rest on a further run, with no atom moved. All the others leave it out. In our tests on ThN and ThTe, the coupling raised the formation energy by 0.01 eV per atom in our DFT code, but by 0.06 and 0.03 in VASP.", "The hull is built from a list of measured and predicted phases of these elements, in the same method. Most of those were relaxed by a learned potential and then loosely by DFT, which in a few left the potential's cell as it was.", "In our tests the cohesive energies of Th to Cm missed by up to 1 eV per atom.", "A label such as Cl1 counts that element's sites, in the structure's order.", "The formation energy is relative to bcc K, fcc Th and Cl₂ molecules.", "Thorium has no stable isotope, so this crystal is radioactive.", "The gap of a halide in r²SCAN+rVV10 is typically 25 to 35% too narrow, by our tests."], "caution": "Some of these results are doubtful; see the notes after them.", "values": {"formation_energy_eV_per_atom": -2.463, "energy_above_hull_meV_per_atom": 49, "cohesive_energy_eV_per_atom": 4.25, "band_gap_eV": 5.32, "gap_is_direct": true, "least_direct_gap_eV": 5.32, "density_g_per_cm3": 3.09, "volume_Å3_per_atom": 31.25, "magnetic_order": "none", "formation_energy_with_spin_orbit_eV_per_atom": -2.463, "band_gap_with_spin_orbit_eV": 5.25, "least_direct_gap_with_spin_orbit_eV": 5.25, "dimensions_of_bonding": 3, "is_polar": false, "nearest_neighbours_Å": {"Th–Cl": 2.68, "K–Cl": 3.14}, "neighbours": {"K": "8 Cl at 3.14 to 3.54 Å [1 more Cl at 4.19 Å]", "Th": "6 Cl (2 at 2.68 and 4 at 2.69 Å) [ThCl₆ octahedron]", "Cl1": "1 Th at 2.68 Å and 2 K at 3.15 and 3.18 Å", "Cl2": "1 Th at 2.69 Å and 3 K (1 at 3.17, 1 at 3.36 and 1 at 3.54 Å)", "Cl3": "1 Th at 2.69 Å and 3 K (1 at 3.14, 1 at 3.27 and 1 at 3.40 Å)"}, "lowest_mixture_of_other_formulas": [{"formula": "KThCl5", "space_group": "C2/c", "share_of_atoms": 0.778, "formation_energy_eV_per_atom": -2.548, "structure_is_from": "our own calculations"}, {"formula": "KCl", "space_group": "Fm-3m", "share_of_atoms": 0.222, "formation_energy_eV_per_atom": -2.288, "structure_is_from": "the Materials Project"}], "energy_above_that_mixture_meV_per_atom": 27}, "structure": {"cell": {"a": 7.026, "b": 8.047, "c": 11.809, "beta": 122.59}, "sites": [["K", "4e", 0.2843, 0.0922, 0.7441], ["Th", "2a", 0, 0, 0], ["Cl", "4e", 0.141, 0.0381, 0.2589], ["Cl", "4e", 0.2234, 0.7101, 0.0556], ["Cl", "4e", 0.3691, 0.169, 0.0511]], "relaxed_in": "r²SCAN+rVV10", "before_relaxation": {"source": "a guess, made by putting other elements into another crystal's structure, and relaxing or resizing it with learned potentials", "space_group": "P2_1/c", "cell": {"a": 7.509, "b": 7.971, "c": 12.359, "beta": 119.91}, "sites": [["K", "4e", 0.3165, 0.0873, 0.7692], ["Th", "2a", 0, 0, 0], ["Cl", "4e", 0.0701, 0.0759, 0.2302], ["Cl", "4e", 0.2413, 0.7252, 0.0894], ["Cl", "4e", 0.3396, 0.1779, 0.0487]]}}, "notes_on_the_results": {"notes": ["The crystal's relaxation moved far from the starting structure.", "The crystal lies 49 meV per atom above another structure of this formula, one from our own calculations in space group P3. That structure has a formation energy of −2.512 eV per atom and 26.2 Å³ per atom, and is listed with 18 atoms in its primitive cell. On its own mesh of k-points, that structure's gap is 4.3 eV in r²SCAN+rVV10.", "No moments survive from a start with parallel spins.", "The band gap is direct, at a point near k = (0.5, 0.25, 0). The conduction bands are as low at a point near k = (0.3, 0, −0.22), to within 0.01 eV. Here k is in the reciprocal axes of the conventional cell."], "on_the_method": {"known_error": "On compounds with a large volume per atom in our tests, it missed measured formation enthalpies by 0.06 eV per atom and volumes by 1.7% on average. Its competing phases and elements may have used any of our builds. Put on one zero, their energies agreed within 0.13 meV per atom in nine of ten, but about one magnetic run in fifty ended in another state."}}, "run_times": {"relaxation_and_ground_state": ["The learned potential PET-MAD, first guess at the structure, which DFT may not use (18 atoms): 18 s on 4 vCPUs (AMD EPYC).", "Our DFT code, r²SCAN+rVV10 single point, 2 runs (18 atoms): 4 s (18 k-points, spin-polarised) and 7 s (72 k-points) on 16 vCPUs (AMD EPYC).", "Our DFT code, r²SCAN+rVV10 single point (18 atoms, 12 k-points): 13 s on 4 vCPUs (Intel Xeon).", "Our DFT code, r²SCAN+rVV10 relaxation, 2 runs (18 atoms): 11 s (24 k-points, 2 steps) and 17 s (18 k-points, 8 steps) on 16 vCPUs (Intel Xeon).", "Our DFT code, r²SCAN+rVV10 single point with band energies, 2 runs (18 atoms, 24 k-points): 9 s (bands at 37 k-points) and 18 s (bands at 38 k-points) on 16 vCPUs.", "Our DFT code, r²SCAN+rVV10+SOC single point with band energies (18 atoms, 12 k-points, bands at 14 k-points): 53 s on 16 vCPUs (Intel Xeon).", "Together these used 34 vCPU-minutes."]}}